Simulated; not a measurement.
{"formula": "KMg2Cl5", "space_group": "Cmcm", "property": "refractive index and optical absorption", "method": {"name": "r²SCAN by independent particles, moved to HSE06's gap, without excitons, local fields, phonons or spin–orbit coupling", "program": "dft", "known_error": "In our tests on 54 crystals with direct gaps over 1.2 eV, it missed the refractive index measured below the gap by 3% on average, while Abbe numbers were about a quarter too high, and absorption near the edge was often only half the measured."}, "notes": ["The onsets rest on HSE06's gap, which is too narrow in such halides, and leave out excitons, which lower a real edge and so take back part of that error. In our tests on five, that gap lay from 1.5 eV under the measured edge of absorption to 0.3 above it.", "The remaining notes are on the crystal's structure and ground state.", "The gap of a halide in r²SCAN is typically 25 to 35% too narrow, by our tests."], "structure": {"cell": {"a": 5.16, "b": 11.72, "c": 12.606}, "sites": [["K", "4c", 0, 0.0158, 0.25], ["Mg", "8f", 0, 0.3545, 0.0569], ["Cl", "4c", 0, 0.2885, 0.25], ["Cl", "8f", 0, 0.1646, 0.5376], ["Cl", "8f", 0, 0.4488, 0.6186]], "relaxed_in": "r²SCAN", "starting_structure": "a calculated one from the Alexandria database"}, "values": {"refractive_index_at_long_wavelengths": 1.68, "electronic_permittivity": 2.81, "refractive_index_at_589_nm": 1.7, "refractive_index_at_589_nm_by_polarisation": {"along a": 1.7, "along b": 1.69, "along c": 1.7}, "birefringence_at_long_wavelengths": 0.005, "birefringence_at_589_nm": 0.005, "abbe_number": 50, "onset_of_direct_absorption_at_1_per_μm_eV": 6.45, "onset_above_band_gap_eV": 0.39, "onset_of_direct_absorption_at_10_per_μm_eV": 7.29, "direct_absorption_at_589_nm_per_μm": 0, "efficiency_of_an_ideal_solar_cell_0.5_μm_thick_by_direct_absorption_percent": 0.0}, "ground_state": {"method": "r²SCAN", "program": "dft", "energy_above_hull_meV_per_atom": 42, "magnetic_order": "none"}, "notes_on_the_results": {"notes": ["Every transition is moved up by 0.55 eV, which makes the least direct gap 6.07 eV, as in HSE06. That is also its band gap, to within 0.02 eV.", "The transition across r²SCAN's least direct gap, at Γ, is allowed: its Kane energy 2|p|²/m is 1.08 eV, as a mean over polarisations (0.00 along a, 0.00 along b and 3.2 along c).", "Direct absorption that is under 1 per μm, but can still matter in a thick piece, begins at the least direct gap of 6.07 eV.", "Some polarisation reaches 1 per μm at 6.13 eV, and at 6.60 eV all of them do, a spread of 0.47 eV. By axis, it is first reached at 6.60 eV along a, 6.47 eV along b and 6.13 eV along c.", "Up to 13 eV, the mean ε₂, smoothed by 0.1 eV, has a peak of 5.4 at 9.9 eV."]}, "run_times": {"this_property": ["HSE06 single point with band energies (16 atoms, 24 k-points, bands at 3 k-points): 25 s on 16 vCPUs (Intel Xeon).", "r²SCAN single point with independent-particle optics (16 atoms, 48 k-points, 24-point k-mesh for the optics, 140 bands, k·p interpolation between the k-points): 2.0 min on 4 vCPUs (Intel Xeon).", "r²SCAN single point with independent-particle optics (16 atoms, 48 k-points, 1 k-point for the optics, 45 empty bands): 16 s on 4 vCPUs (Intel Xeon).", "Together these used 16 vCPU-minutes."]}}